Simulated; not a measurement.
{"material": "amorphous SiO₂/largely crystalline HfO₂ with an oxide layer of 75% W and 25% Lu", "family": "dipole layers between amorphous silica and largely crystalline hafnia", "design": {"dopant": "Lu", "codopant": "W", "share": 75}, "added_cations_1e14_per_cm2": {"Lu": 1.81, "W": 5.44}, "method": "Learned potentials made this structure. NEP89 quenched the two films, and PET-MAD relaxed them, and then, with every mass set to 25 u, melted the middle of the stack at 5000 K, held it at 3200 K for 4.5 ps, cooled it to 1400 K in 9 ps and then to 100 K, and relaxed it. r²SCAN at 500 eV (PAW, Γ point, dipole correction) then relaxed it for up to 12 steps, towards 0.12 eV/Å. Atoms tagged 0 stayed where the potentials put them, and those tagged 2 moved as one body. The undoped stacks' and crystalline oxides' values were calculated beforehand in the DFT code, with the same PAW files. A threshold shift is the vacuum step of a blank, which is the same stack with a layer of HfO₂, less this stack's.", "check_against_measurements": "This method missed its check: for six elements, differences between mean shifts were 0.32 V off, where 0.25 was allowed and predicting no change gives 0.44. That supports a large change's direction, and not its size. The other quantities are unchecked. No measured shift was compared for Lu. No measured shift was compared for W.", "limits": "There is no silicon channel, gate metal or fixed charge, and the layer was put at the interface by hand. The potentials have no explicit long-range electrostatics. PET-MAD's energies favour large dipoles more than r²SCAN's do, so it probably exaggerates differences between layers. The slab's free faces can set its gap. The melt's height is fixed by an assumed volume for each oxide, which the added thickness mostly repeats.", "note": "This is one small glass. Its step scatters from glass to glass by 0.6 to 1.2 V, depending on the layer, so only the mean of many is a prediction. A state's shares are as the DFT code divides it among the atoms, and another division would give other shares.", "zero_of_the_shifts": "The blank only adds HfO₂ to HfO₂, which should shift nothing, yet its vacuum step lies 0.26 ± 0.05 V from that of the stack with no layer, for an unknown cause. So the zero of these shifts is unsure by about that much, and those from the blank were mostly more negative than the measured ones. This layer's mean shift is negative from the blank and positive from the stack with no layer, so the calculation doesn't show which way it moves a threshold.", "threshold_shift_of_all_cells_V": {"mean": -0.038, "standard_error": 0.074, "cells": 126, "mean_from_the_stack_with_no_layer": 0.243}, "r2SCAN": {"vacuum_step_hafnia_less_silica_eV": -1.55, "slab_gap_eV": 2.975, "highest_filled_state_shares": {"O": 0.94, "Si": 0.01, "Hf": 0.03, "W": 0.0, "Lu": 0.02}, "lowest_empty_state_shares": {"O": 0.38, "Si": 0.0, "Hf": 0.1, "W": 0.52, "Lu": 0.0}, "threshold_shift_V": -0.077, "largest_force_left_eV_per_angstrom": 0.101, "dopants": {"Lu": {"effective_coordination_number": 5.38, "oxygen_bond_angstrom": 2.189, "share_of_its_oxygens_on_Si": 0.17, "share_of_its_oxygens_on_Hf": 0.42}, "W": {"effective_coordination_number": 4.36, "oxygen_bond_angstrom": 1.833, "share_of_its_oxygens_on_Si": 0.14, "share_of_its_oxygens_on_Hf": 0.55}}, "Si_O_Si_bridges": 45, "oxygens_on_one_Si": 6, "O_O_bonds": 0}, "structure_from_the_learned_potentials": {"cell_angstrom": [10.5, 10.5, 31.0], "elements": "O O O Si O Si Si Si O O O O O O Si O Si Si O O O O O O Si O Si O O Si Si Si O Si O O O Si Si O O O O O O O O Si O O O Si O Si O O O O O O Si O Si O Si O Si O Si O Si O O O O O O O Hf O O O O O O Hf Hf Hf O Hf O Hf O O Hf O O O O O O O O O O Hf O O Hf O O O O Hf O Hf Hf O O O O Hf O Hf O O Hf O O O Hf Hf O O Hf Hf Hf Hf O Hf Hf O O Hf O O W O Lu W O O O O O O W O O O Lu O O O O O O W W W O O O", "tags": "10100011111111100111100011000101010111110011101110101110000000100111000011211211212212221111122212121121122211221111222221211221111121222221222111111111111111111111111111111", "positions_angstrom": [[7.46, 6.72, 10.742], [4.009, 0.845, 6.054], [0.884, 1.663, 13.195], [4.506, 9.771, 6.168], [3.148, 3.468, 6.521], [2.521, 4.906, 7.117], [3.742, 4.757, 9.961], [9.132, 2.982, 9.559], [4.816, 0.041, 12.483], [9.26, 5.649, 12.091], [9.361, 3.083, 12.75], [9.835, 0.387, 11.87], [2.893, 5.67, 10.972], [4.413, 6.134, 20.336], [5.946, 1.154, 12.168], [4.399, 2.02, 8.414], [7.486, 9.611, 6.36], [4.167, 1.944, 9.99], [3.291, 0.639, 10.373], [8.598, 9.479, 10.026], [7.334, 0.371, 11.977], [7.993, 0.663, 6.219], [10.472, 0.589, 6.603], [8.596, 8.468, 5.946], [8.875, 7.1, 11.465], [5.341, 5.052, 10.115], [9.773, 7.464, 6.502], [3.448, 8.718, 5.457], [9.188, 4.302, 8.631], [4.117, 9.975, 11.145], [3.411, 1.947, 7.116], [8.415, 4.238, 12.093], [0.634, 7.739, 5.612], [10.275, 1.987, 12.002], [2.069, 1.305, 7.774], [5.4, 9.61, 10.179], [2.513, 7.008, 13.123], [8.535, 9.901, 11.606], [3.602, 6.122, 12.348], [8.054, 3.511, 10.654], [2.666, 6.396, 6.409], [0.243, 10.16, 8.999], [10.136, 7.596, 10.525], [3.345, 3.26, 10.389], [3.806, 4.875, 13.377], [9.349, 5.873, 6.429], [8.58, 8.451, 12.377], [2.465, 8.595, 13.205], [2.981, 8.992, 11.705], [8.902, 1.745, 8.497], [5.587, 1.883, 10.754], [9.834, 4.478, 7.142], [4.987, 6.896, 11.837], [6.513, 3.478, 14.081], [10.444, 2.529, 10.471], [1.863, 9.152, 7.298], [10.144, 7.732, 8.078], [6.03, 9.548, 5.587], [9.42, 3.087, 6.337], [0.948, 4.583, 7.291], [9.185, 1.55, 6.897], [3.348, 5.159, 8.475], [5.879, 6.55, 10.479], [7.209, 9.273, 7.923], [2.166, 7.961, 6.183], [5.858, 2.197, 13.343], [9.938, 8.756, 9.366], [7.043, 4.487, 12.896], [1.078, 0.036, 7.659], [4.611, 9.432, 7.766], [5.838, 8.989, 8.721], [5.655, 7.423, 9.109], [3.774, 4.826, 17.406], [2.326, 8.41, 17.646], [1.695, 4.3, 25.49], [8.45, 5.263, 21.205], [5.214, 9.679, 16.789], [4.134, 0.791, 25.54], [3.153, 7.877, 19.552], [10.487, 1.496, 18.62], [1.73, 2.554, 23.534], [4.274, 6.565, 15.562], [1.694, 0.8, 25.487], [6.946, 7.795, 25.491], [0.668, 0.553, 21.865], [5.571, 4.294, 24.017], [0.323, 4.297, 24.015], [8.24, 6.043, 25.115], [0.804, 4.56, 21.879], [4.609, 2.608, 20.893], [8.931, 3.574, 17.494], [10.23, 5.934, 20.646], [2.676, 2.749, 19.614], [4.136, 4.293, 25.541], [5.571, 0.792, 24.018], [9.384, 0.796, 25.543], [3.264, 3.885, 21.769], [1.732, 9.545, 23.533], [8.305, 0.32, 21.422], [9.387, 4.295, 25.54], [9.856, 2.567, 21.057], [0.022, 7.728, 21.816], [9.703, 2.548, 23.725], [7.49, 1.023, 17.442], [3.181, 1.275, 21.631], [8.238, 9.543, 25.116], [9.708, 9.548, 23.727], [4.455, 2.543, 23.727], [9.873, 9.496, 21.0], [5.123, 1.214, 19.357], [6.981, 6.046, 23.532], [9.706, 6.046, 23.721], [5.912, 4.112, 21.861], [2.73, 5.814, 21.673], [5.82, 7.786, 21.984], [7.973, 2.239, 21.625], [8.237, 2.545, 25.118], [4.456, 9.542, 23.725], [6.982, 9.54, 23.534], [6.946, 4.297, 25.488], [1.696, 7.794, 25.484], [6.383, 9.574, 21.178], [1.732, 6.042, 23.528], [6.615, 5.995, 21.347], [6.471, 5.281, 17.367], [4.456, 6.043, 23.724], [0.32, 0.799, 24.017], [7.732, 2.682, 19.71], [6.774, 6.693, 19.418], [9.458, 6.742, 18.95], [2.621, 9.856, 21.651], [1.538, 2.615, 21.289], [9.388, 7.793, 25.537], [5.883, 1.063, 21.849], [0.323, 7.794, 24.012], [5.574, 7.792, 24.018], [2.987, 6.042, 25.113], [2.986, 2.544, 25.116], [4.136, 7.792, 25.541], [3.363, 2.479, 17.67], [2.988, 9.542, 25.115], [6.98, 2.543, 23.535], [6.943, 0.794, 25.488], [3.803, 8.32, 16.291], [5.198, 3.881, 19.31], [7.749, 2.987, 14.965], [9.52, 2.926, 19.016], [5.476, 4.069, 15.172], [6.945, 3.226, 16.782], [5.929, 0.408, 17.919], [7.804, 8.094, 17.127], [1.519, 9.388, 20.04], [9.066, 0.045, 14.352], [6.692, 9.553, 19.14], [1.869, 5.512, 15.284], [1.765, 6.362, 20.013], [5.118, 5.527, 18.447], [2.928, 7.822, 21.806], [0.819, 0.103, 15.789], [2.678, 0.731, 17.639], [0.98, 10.12, 17.927], [9.511, 9.368, 19.01], [8.095, 8.358, 20.904], [5.177, 1.926, 16.978], [0.154, 4.274, 19.371], [4.53, 7.325, 18.119], [3.187, 9.1, 14.545], [0.247, 0.135, 14.138], [3.445, 4.867, 15.26], [8.126, 7.968, 18.793], [0.899, 9.103, 13.336], [2.905, 3.164, 15.824], [4.291, 9.386, 20.434]]}, "structure_after_r2SCAN": {"cell_angstrom": [10.5, 10.5, 31.0], "elements": "O O O Si O Si Si Si O O O O O O Si O Si Si O O O O O O Si O Si O O Si Si Si O Si O O O Si Si O O O O O O O O Si O O O Si O Si O O O O O O Si O Si O Si O Si O Si O Si O O O O O O O Hf O O O O O O Hf Hf Hf O Hf O Hf O O Hf O O O O O O O O O O Hf O O Hf O O O O Hf O Hf Hf O O O O Hf O Hf O O Hf O O O Hf Hf O O Hf Hf Hf Hf O Hf Hf O O Hf O O W O Lu W O O O O O O W O O O Lu O O O O O O W W W O O O", "tags": "10100011111111100111100011000101010111110011101110101110000000100111000011211211212212221111122212121121122211221111222221211221111121222221222111111111111111111111111111111", "positions_angstrom": [[7.647, 6.721, 10.632], [4.009, 0.845, 6.054], [1.251, 1.598, 13.02], [4.506, 9.771, 6.168], [3.148, 3.468, 6.521], [2.521, 4.906, 7.117], [3.846, 4.81, 9.963], [9.243, 2.957, 9.548], [5.023, 0.202, 12.517], [9.52, 5.7, 12.001], [9.813, 3.142, 12.677], [9.998, 0.368, 11.835], [3.144, 5.69, 11.121], [5.687, 6.37, 20.407], [6.156, 1.295, 12.169], [4.399, 2.02, 8.414], [7.486, 9.611, 6.36], [4.262, 1.99, 10.007], [3.42, 0.681, 10.462], [8.625, 9.469, 10.022], [7.515, 0.456, 11.983], [7.993, 0.663, 6.219], [10.472, 0.589, 6.603], [8.596, 8.468, 5.946], [9.023, 7.134, 11.428], [5.462, 5.067, 10.04], [9.773, 7.464, 6.502], [3.448, 8.718, 5.457], [9.188, 4.302, 8.631], [4.309, 10.056, 11.224], [3.411, 1.947, 7.116], [8.773, 4.25, 12.093], [0.634, 7.739, 5.612], [10.545, 1.921, 11.909], [2.069, 1.305, 7.774], [5.511, 9.651, 10.183], [2.941, 7.038, 13.32], [8.672, 9.93, 11.596], [3.947, 6.131, 12.459], [8.257, 3.469, 10.732], [2.666, 6.396, 6.409], [0.243, 10.16, 8.999], [10.288, 7.672, 10.524], [3.45, 3.312, 10.401], [4.297, 4.96, 13.546], [9.349, 5.873, 6.429], [8.694, 8.468, 12.362], [2.966, 8.624, 13.442], [3.299, 9.015, 11.887], [8.902, 1.745, 8.497], [5.708, 1.971, 10.746], [9.834, 4.478, 7.142], [5.293, 6.883, 11.859], [7.003, 3.473, 14.141], [10.61, 2.457, 10.351], [1.863, 9.152, 7.298], [10.144, 7.732, 8.078], [6.03, 9.548, 5.587], [9.42, 3.087, 6.337], [0.948, 4.583, 7.291], [9.185, 1.55, 6.897], [3.348, 5.159, 8.475], [6.053, 6.541, 10.433], [7.209, 9.273, 7.923], [2.166, 7.961, 6.183], [6.159, 2.33, 13.365], [9.967, 8.766, 9.355], [7.471, 4.523, 12.982], [1.078, 0.036, 7.659], [4.611, 9.432, 7.766], [5.838, 8.989, 8.721], [5.655, 7.423, 9.109], [4.884, 5.009, 17.587], [3.47, 8.613, 17.748], [3.042, 4.538, 25.59], [9.722, 5.492, 21.275], [6.301, 9.864, 16.88], [5.481, 1.029, 25.639], [4.379, 8.11, 19.619], [11.779, 1.79, 18.662], [3.077, 2.791, 23.633], [5.26, 6.733, 15.598], [3.041, 1.038, 25.586], [8.294, 8.033, 25.59], [1.971, 0.793, 21.978], [6.919, 4.532, 24.116], [1.67, 4.535, 24.114], [9.587, 6.281, 25.214], [2.106, 4.801, 21.953], [5.934, 2.823, 21.011], [10.066, 3.64, 17.447], [11.509, 6.18, 20.74], [3.901, 2.947, 19.706], [5.484, 4.531, 25.64], [6.918, 1.03, 24.117], [10.732, 1.034, 25.642], [4.575, 4.106, 21.84], [3.079, 9.783, 23.632], [9.619, 0.579, 21.542], [10.734, 4.533, 25.64], [11.189, 2.822, 21.088], [1.302, 7.97, 21.918], [11.05, 2.786, 23.824], [8.604, 1.203, 17.449], [4.498, 1.493, 21.733], [9.585, 9.781, 25.215], [11.055, 9.786, 23.826], [5.802, 2.781, 23.826], [11.148, 9.736, 21.103], [6.408, 1.416, 19.49], [8.329, 6.284, 23.631], [11.053, 6.283, 23.821], [7.227, 4.345, 21.97], [4.031, 6.039, 21.748], [7.12, 8.028, 22.072], [9.337, 2.503, 21.719], [9.584, 2.783, 25.217], [5.804, 9.78, 23.824], [8.33, 9.777, 23.633], [8.293, 4.535, 25.587], [3.043, 8.032, 25.584], [7.668, 9.819, 21.261], [3.08, 6.28, 23.628], [7.894, 6.237, 21.407], [7.598, 5.466, 17.344], [5.804, 6.281, 23.824], [1.668, 1.036, 24.116], [9.022, 2.898, 19.808], [8.054, 6.912, 19.461], [10.745, 7.069, 19.086], [3.9, 10.084, 21.719], [2.84, 2.825, 21.402], [10.735, 8.031, 25.636], [7.193, 1.299, 21.96], [1.671, 8.032, 24.112], [6.922, 8.03, 24.117], [4.335, 6.28, 25.212], [4.334, 2.782, 25.215], [5.484, 8.03, 25.64], [4.416, 2.653, 17.74], [4.335, 9.779, 25.214], [8.327, 2.781, 23.634], [8.291, 1.032, 25.587], [4.858, 8.502, 16.34], [6.514, 4.132, 19.43], [8.298, 2.854, 14.85], [10.741, 3.186, 19.018], [6.202, 4.198, 15.324], [8.028, 3.376, 16.764], [7.07, 0.584, 17.999], [9.115, 8.323, 17.191], [2.756, 9.634, 20.125], [9.623, 0.105, 14.56], [7.937, 9.761, 19.21], [2.784, 5.867, 15.76], [3.036, 6.578, 20.109], [6.299, 5.708, 18.497], [4.207, 8.054, 21.881], [1.494, 0.447, 15.89], [3.82, 0.875, 17.641], [2.086, 10.322, 17.954], [10.718, 9.671, 19.117], [9.361, 8.615, 21.002], [6.259, 2.116, 17.115], [1.276, 4.606, 19.335], [5.7, 7.505, 18.151], [3.861, 9.108, 14.688], [0.785, 0.272, 14.292], [4.279, 5.1, 15.452], [9.362, 8.225, 18.872], [1.419, 9.161, 13.682], [3.711, 3.414, 16.048], [5.547, 9.608, 20.483]]}, "run_times": ["melt and quench of 2 cells with the learned potential PET-MAD, 64 runs (173 atoms): 2,756 to 6,761 s each on 4 vCPUs (AMD EPYC, Intel Xeon).", "r²SCAN relaxation, 127 runs (173 atoms): 136 to 1,190 s each on 16 vCPUs (AMD EPYC, Intel Xeon).", "HSE06 single point, 4 runs (173 atoms): 491 to 932 s each on 16 vCPUs (AMD EPYC, Intel Xeon)."]}